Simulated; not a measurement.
{"formula": "BaWO4", "space_group": "P2_1/m", "property": "electronic permittivity and Born charges", "method": {"name": "HSE06 perturbation theory, with the ions held, on the structure from r²SCAN", "program": "dft", "known_error": "In our tests of HSE06 on 19 crystals without moments, the electronic permittivity was typically 2% from the measured one, and at worst 35% too low."}, "notes": ["The indices and the reflectance, at normal incidence, hold well below the gap and above the vibrations, and the polarisability is by Clausius and Mossotti's relation. A single permittivity is a mean over directions, and the single index and the reflectance follow from the mean electronic permittivity. The principal indices are listed lowest first, and the birefringence is their spread.", "Tensors have x along a and y in the plane of a and b, and a Born tensor is that of the atom at its site's listed position, with a row for each direction of the field. An element's sites are numbered in the structure's order.", "The values leave out spin–orbit coupling.", "The remaining notes are on the crystal's structure and ground state.", "The gap in r²SCAN is typically 20 to 30% too narrow, by our tests."], "caution": "Some of these results are doubtful; see the notes after them.", "values": {"electronic_permittivity": 3.98, "refractive_index": 1.99, "principal_refractive_indices": [1.908, 1.99, 2.081], "birefringence": 0.172, "reflectance_below_the_gap": 0.11, "electronic_polarisability_Å3_per_formula_unit": 10.7, "electronic_permittivity_tensor": [[3.66, 0, -0.07], [0, 4.33, 0], [-0.07, 0, 3.95]], "born_charges_e": [{"site": "Ba", "mean": 2.87, "tensor": [[2.88, 0, -0.01], [0, 2.97, 0], [-0.1, 0, 2.76]]}, {"site": "W", "mean": 6.7, "tensor": [[5.24, 0, -0.22], [0, 8.08, 0], [-0.19, 0, 6.79]]}, {"site": "O1", "mean": -2.92, "tensor": [[-1.29, -0.35, -0.33], [-0.81, -4.24, -2.39], [-0.64, -2.12, -3.22]]}, {"site": "O2", "mean": -2.0, "tensor": [[-3.87, 0, 0.15], [0, -1.22, 0], [0.29, 0, -0.92]]}, {"site": "O3", "mean": -2.33, "tensor": [[-1.48, -0.31, 0.21], [-0.44, -2.8, 0.9], [0.32, 0.95, -2.71]]}]}, "measured": ["Measured on BaWO4 (I41/a): refractive index 1.84.", "Measured on BaWO4 (tetragonal, I41/a): refractive index 1.84 (at 1064 nm)."], "structure": {"cell": {"a": 4.336, "b": 5.689, "c": 7.541, "beta": 105.26}, "sites": [["Ba", "2e", 0.3186, 0.25, 0.6908], ["W", "2e", 0.1696, 0.25, 0.1836], ["O", "2a", 0, 0, 0], ["O", "2e", 0.5718, 0.25, 0.167], ["O", "4f", 0.1888, 0.0237, 0.3563]], "relaxed_in": "r²SCAN", "starting_structure": "a calculated one from the Materials Project"}, "ground_state": {"method": "r²SCAN", "program": "dft", "energy_above_hull_meV_per_atom": 85, "magnetic_order": "none"}, "notes_on_the_results": {"notes": ["The structure's stability wasn't tested in HSE06. In r²SCAN a vibration at Γ is imaginary, at 63i cm⁻¹.", "The remaining notes are on the crystal's structure and ground state.", "The crystal lies 85 meV per atom above another structure of this formula, one from the Materials Project in space group I4_1/a."]}, "run_times": {"this_property": ["HSE06 single point (12 atoms, 24 k-points): 7 s on 16 vCPUs (AMD EPYC).", "HSE06 DFPT permittivity and Born charges with their ground state (12 atoms, 24 k-points, further k-points of its own for the field's response): 31 s on 16 vCPUs (AMD EPYC).", "Together these used 10 vCPU-minutes."]}}